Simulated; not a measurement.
{"formula": "Fe4NiIr", "space_group": "P2_1/m", "property": "plasma frequency and Fermi velocity", "method": {"name": "r²SCAN", "program": "The DFT code and BoltzTraP2 26.3.1", "known_error": "In our tests on 28 metals, its plasma frequencies missed the measured ones by 13% in the median and were mostly too high, most of all in the magnets Fe and FeSn, at 1.7 and 2.6 times the measured."}, "notes": ["BoltzTraP2 interpolated the bands from 5383 irreducible k-points. The sums over the Fermi surface are at 300 K, without spin–orbit coupling. The plasma frequency is Drude's, unscreened. All electrons are taken to have one mean free path λ, which isn't calculated. Correlations that make electrons heavier are left out.", "These are the figures of the magnetic order that is given, and can change much with that order.", "The remaining notes are on the crystal's structure and ground state.", "r²SCAN puts the magnetic metals Cr, Fe and Co too low in energy beside many of their compounds, so one that has been made can seem unstable, most of all where that element is among its competing phases.", "The magnetic orders were compared without spin–orbit coupling, which is strong on Ir, and can change which is lowest.", "r²SCAN can give a metal moments that are too large, or that the real one lacks, and can choose the wrong order."], "values": {"plasma_frequency_eV": 3.8, "rms_fermi_velocity_1e5_m_per_s": 3.2, "resistivity_times_mean_free_path_1e-16_ohm_m2": 14.3, "lowest_plasma_frequency_eV": 3.46, "highest_plasma_frequency_eV": 4.18, "resistivity_times_mean_free_path_along_best_axis_1e-16_ohm_m2": 11.9, "resistivity_times_mean_free_path_along_worst_axis_1e-16_ohm_m2": 17.3, "spin_polarisation_of_current_percent": 49}, "structure": {"cell": {"a": 5.049, "b": 4.068, "c": 7.13, "beta": 91.34}, "sites": [["Fe", "2e", 0.0125, 0.25, 0.2433], ["Fe", "2e", 0.3315, 0.25, 0.9228], ["Fe", "2e", 0.512, 0.25, 0.2543], ["Fe", "2e", 0.8286, 0.25, 0.9212], ["Ni", "2e", 0.6441, 0.25, 0.5981], ["Ir", "2e", 0.1516, 0.25, 0.5877]], "relaxed_in": "r²SCAN", "starting_structure": "a calculated one from the Alexandria database"}, "ground_state": {"method": "r²SCAN", "program": "dft", "energy_above_hull_meV_per_atom": 93, "magnetic_order": "ferromagnetic"}, "notes_on_the_results": {"notes": ["The plasma frequency is 4.18 eV at 7° from a, 3.74 at 7° from the normal to the ab plane and 3.46 along b, with a root mean square of 3.80.", "The resistivity times λ is 11.9 × 10⁻¹⁶ Ω m² at 7° from the normal to the bc plane, 14.7 at 7° from c and 17.3 along b, with a harmonic mean of 14.3.", "The mean plasma frequency is 3.28 eV for the majority spin and 1.92 eV for the minority spin, which add in squares. In these sums the two spins have 0.12 and 0.53 states per eV and atom, with root-mean-square velocities of 6.38 and 1.79 × 10⁵ m/s. With one relaxation time, the current's spin polarisation is 49%, in favour of the majority spin.", "The remaining notes are on the crystal's structure and ground state.", "The crystal's relaxation began in space group P-1 with 12 atoms in the primitive cell, and ended within 0.03 Å of the higher symmetry of space group P2_1/m."]}, "run_times": {"this_property": ["r²SCAN single point with band energies, 33 runs (12 atoms, 640 k-points, spin-polarised): from 35 s (bands at 316 k-points) to 1.9 min (bands at 317 k-points) on 16 vCPUs, summing to 43 min.", "BoltzTraP2, band interpolation and Boltzmann transport, 3 runs (12 atoms, 19 bands): from 19 s (246 irreducible k-points) to 35 s (1,873 irreducible k-points) on 4 vCPUs (Intel Xeon), summing to 77 s.", "BoltzTraP2, band interpolation and Boltzmann transport (12 atoms, 19 bands, 5,383 irreducible k-points): 96 s on 32 vCPUs (AMD EPYC).", "Together these used 13 vCPU-hours."]}}